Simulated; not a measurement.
{"formula": "LaNi3Au2", "space_group": "P6/mmm", "property": "electric field gradients and quadrupole couplings", "method": {"name": "r²SCAN", "program": "our DFT code", "known_error": "These runs use our DFT code's usual PAW data, as the ground state did."}, "notes": ["The gradients are for atoms at rest. Vzz is the tensor's principal value of largest size. A coupling is the size of eQVzz/h, for the isotope's tabulated quadrupole moment Q (Stone, IAEA, INDC(NDS)-0833, 2021).", "Spin–orbit coupling is left out, which can move the gradients at and beside Au. In our tests it moved some heavy elements' by next to nothing, and Bi's in Bi₂Se₃ by over half.", "The gradients are those of the magnetic state, whose order, uneven filling of the orbitals or slight distortion can give a site a gradient or an asymmetry that the structure's symmetry forbids. Where it makes a site's atoms differ, the largest is given. An NQR line leaves out the hyperfine field of that order, which would split it."], "caution": "Some of these results are doubtful; see the notes after them.", "structure": {"cell": {"a": 5.285, "c": 4.188}, "sites": [["La", "1a", 0, 0, 0], ["Ni", "3g", 0.5, 0, 0.5], ["Au", "2c", "1/3", "2/3", 0]], "relaxed_in": "r²SCAN", "starting_structure": "a calculated one from the Alexandria database"}, "values": {"sites": {"La": {"Vzz_1e21_V_per_m2": 13.7, "asymmetry": 0.0, "isotope": "139La", "quadrupole_coupling_size_MHz": 68.5, "highest_NQR_line_MHz": 14.7}, "Ni": {"Vzz_1e21_V_per_m2": 2.64, "asymmetry": 0.57, "isotope": "61Ni", "quadrupole_coupling_size_MHz": 10.4, "highest_NQR_line_MHz": 5.45}, "Au": {"Vzz_1e21_V_per_m2": -32.8, "asymmetry": 0.0, "Vzz_axis": "along c", "isotope": "197Au", "quadrupole_coupling_size_MHz": 434, "highest_NQR_line_MHz": 217}}}, "ground_state": {"method": "r²SCAN", "program": "our DFT code", "energy_above_hull_meV_per_atom": 112, "magnetic_order": "ferromagnetic", "kind_of_order_is_decided_in_this_method": false}, "notes_on_the_results": {"notes": ["By Löwdin's projections in our DFT code, Au's d orbitals hold 9.60 electrons, and dxy + dx²−y² − (dxz + dyz)/2 − dz² is +0.02, with z along the axis of Vzz. These counts move charge from anions to cations, so they compare only between sites with like neighbours, and to about 0.03 electron. A positive imbalance makes Vzz more positive, but uneven p orbitals, which aren't counted, often outweigh it.", "The gradient at Au is less sure than the known error says. Those of linear gold(I) were 11 to 38% too small, and those of square-planar gold(III) up to 1.9 mm/s off, most of all where the measured one is near zero.", "The gradient at Ni is less sure than the known error says. In our repeats of gradients over 0.3 × 10²¹ V/m² that passed our other checks, our DFT code's and VASP's sizes differed by over a quarter at 17 of 48 sites of Ni, against 4% of the sites of most other elements.", "At La and Ni, a coarser mesh of k-points may change the gradient by up to a quarter, or by 0.04 × 10²¹ V/m² where it is small.", "The remaining notes are on the crystal's structure and ground state.", "The magnetic order is undecided, since the lowest states are too close to rank with confidence. DFT often gives a metal weak moments that the real one lacks, so this one's may not be real."]}, "run_times": {"this_property": ["Our DFT code, r²SCAN single point with electric field gradients (6 atoms, 5,120 k-points, spin-polarised): 3.1 min on 4 vCPUs (Intel Xeon).", "Our DFT code, r²SCAN single point with electric field gradients on a coarser k-mesh as a check (6 atoms, 2,160 k-points, spin-polarised): 1.9 min on 4 vCPUs (Intel Xeon).", "Our DFT code, r²SCAN single point (6 atoms, 1,200 k-points, spin-polarised): 2.1 min on 4 vCPUs (AMD EPYC).", "Together these used 29 vCPU-minutes."]}}